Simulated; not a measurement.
{"formula": "Ba5Zn5Ga2", "space_group": "C2/m", "property": "electric field gradients and quadrupole couplings", "method": {"name": "r²SCAN", "program": "dft", "known_error": "In our tests on 74 crystals, none a known magnet or with a U, 83 quadrupole couplings lay typically 10% from the measured ones, but small ones can be far off, and in four salts with nearly degenerate d orbitals Fe's Mössbauer splittings were mostly 1.6 to 3 times too large."}, "notes": ["The gradients are for atoms at rest. Vzz is the tensor's principal value of largest size. A coupling is the size of eQVzz/h, for the isotope's tabulated quadrupole moment Q (Stone, IAEA, INDC(NDS)-0833, 2021). A site's number counts its element's sites in the structure's order.", "The gradients are those of the magnetic state, whose order, uneven filling of the orbitals or slight distortion can give a site a gradient or an asymmetry that the structure's symmetry forbids. Where it makes a site's atoms differ, the largest is given. An NQR line leaves out the hyperfine field of that order, which would split it."], "caution": "Some of these results are doubtful; see the notes after them.", "values": {"sites": {"Ba1": {"Vzz_1e21_V_per_m2": 11.1, "asymmetry": 0.84, "isotope": "137Ba", "quadrupole_coupling_size_MHz": 63.5, "highest_NQR_line_MHz": 35.3}, "Ba2": {"Vzz_1e21_V_per_m2": 5.59, "asymmetry": 0.94, "isotope": "137Ba", "quadrupole_coupling_size_MHz": 31.9, "highest_NQR_line_MHz": 18.1}, "Ba3": {"Vzz_1e21_V_per_m2": -8.61, "asymmetry": 0.3, "isotope": "137Ba", "quadrupole_coupling_size_MHz": 49.2, "highest_NQR_line_MHz": 25.0}, "Zn1": {"Vzz_1e21_V_per_m2": -3.19, "asymmetry": 0.43, "isotope": "67Zn", "quadrupole_coupling_size_MHz": 9.4, "highest_NQR_line_MHz": 2.73}, "Zn2": {"Vzz_1e21_V_per_m2": -10.0, "asymmetry": 0.41, "isotope": "67Zn", "quadrupole_coupling_size_MHz": 29.5, "highest_NQR_line_MHz": 8.59}, "Zn3": {"Vzz_1e21_V_per_m2": -6.49, "asymmetry": 0.05, "isotope": "67Zn", "quadrupole_coupling_size_MHz": 19.1, "highest_NQR_line_MHz": 5.74}, "Ga": {"Vzz_1e21_V_per_m2": -4.53, "asymmetry": 0.46, "Vzz_axis": "along b", "isotope": "69Ga", "quadrupole_coupling_size_MHz": 18.7, "highest_NQR_line_MHz": 9.69}}}, "structure": {"cell": {"a": 17.428, "b": 4.5, "c": 13.173, "beta": 129.71}, "sites": [["Ba", "2a", 0, 0, 0], ["Ba", "4i", 0.3171, 0, 0.4266], ["Ba", "4i", 0.3858, 0, 0.197], ["Zn", "2c", 0, 0, 0.5], ["Zn", "4i", 0.0785, 0, 0.3121], ["Zn", "4i", 0.2939, 0, 0.8344], ["Ga", "4i", 0.3906, 0, 0.7388]], "relaxed_in": "r²SCAN", "starting_structure": "a calculated one from the Alexandria database"}, "ground_state": {"method": "r²SCAN", "program": "dft", "energy_above_hull_meV_per_atom": 83, "magnetic_order": "ferromagnetic", "kind_of_order_is_decided_in_this_method": false}, "notes_on_the_results": {"notes": ["By Löwdin's projections, Ga's p orbital along the axis of Vzz holds 1.05 electrons, and the two across it 0.95 each on average. These counts move charge from anions to cations, so they compare only between sites with like neighbours, and to about 0.03 electron. In our tests an imbalance of under 0.2 electron followed the gradient poorly.", "At Ba1, Ba2, Ba3, Zn1, Zn2 and Zn3, a coarser mesh of k-points may change the gradient by up to a quarter, or by 0.04 × 10²¹ V/m² where it is small.", "Where the asymmetry is near 1, Vzz's sign and axis say little.", "The remaining notes are on the crystal's structure and ground state.", "The magnetic order is undecided, since no order with opposed spins was tried. DFT often gives a metal weak moments that the real one lacks, so this one's may not be real."]}, "run_times": {"this_property": ["r²SCAN single point with electric field gradients, 2 runs (12 atoms, spin-polarised): 55 s (240 k-points) and 2.0 min (540 k-points) on 16 vCPUs (AMD EPYC).", "r²SCAN single point (12 atoms, 240 k-points, spin-polarised): 1.8 min on 16 vCPUs (AMD EPYC).", "Together these used 76 vCPU-minutes."]}}